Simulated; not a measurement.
{"material": "amorphous Ta₂O₅ on SiGe", "family": "amorphous insulators on silicon, germanium and other cubic channels", "design": {"channel": "SiGe", "host": "Ta", "guest": null, "share": 0.1, "nitrogen": 0}, "what": "one periodic stack of amorphous Ta₂O₅ and SiGe(001), with two interfaces", "formula": "Ta32Ge44O96Si44", "method": "A stack is periodic, with two abrupt interfaces on SiGe(001), and has no native oxide, interlayer, hydrogen or fixed charge. The insulator has just enough extra anions to take the electrons of the faces' cut bonds. The channel is an unstrained, ordered cell of eight atoms, and not a random alloy. The insulator was melted and quenched between the faces by the learned potential PET-MAD, with every mass set to 25 u, under restraints that keep the channel whole, its back bonds free of anions, the anions apart and the film unpolarised. Then r²SCAN relaxed it for up to about eight steps at one k-point, with the channel's inner planes held, and lined up the two sides by the potentials at their atoms. The insulator's edges are medians over 6 cells of the glass alone, which PET-MAD quenched and r²SCAN relaxed. They are from PBE0 with 1/ε∞ of exact exchange, in one snapshot of PET-MAD's zero-point and 300 K vibrations. The channel's edges are HSE06's at r²SCAN's lattice, with the valence edge raised as spin–orbit coupling raises r²SCAN's. The code is our DFT code, but for the channel's lattice and spin–orbit shift and the glass's ε∞, which are VASP's.", "check_against_measurements": {"summary": "This method failed its check, against internal photoemission from one group on 12 channels and photoemission from seven groups on silicon. Between channels, a change in the insulator's conduction edge over the channel's valence edge was 0.68 eV off (root mean square), where 0.5 was allowed and predicting no change gives 0.70. A change of insulator was 0.69 eV off for electrons, against 0.64, and 0.87 for holes, against 0.92. Without silica, both were about twice as far off as predicting no change. Against internal photoemission, the conduction edges of insulators other than silica lay 0.5 eV too low on silicon, on average, and 0.5 eV too high on germanium. Barriers for holes were 0.7 eV too high on average, and Al₂O₃'s and HfO₂'s on silicon 0.9 to 2.3 eV too high. Nine of the alloy channels weren't compared, SiGe among them. The channel's gap, which the barrier for electrons subtracts, is unchecked, as are the density, the permittivity and the bonds.", "properties": {}}, "caveats": ["The potential feels no long-range field, and it sets where the ions near the interface end up, and so the interface's dipole. Melting eight pairs again in r²SCAN moved their mean barriers by up to 0.7 eV, and the standard errors leave that out.", "A stack has a gap if r²SCAN gives it over 0.3 eV at its one k-point. The others are averaged in, and the mean is unsound if they are the majority.", "By our own rule, a cell is partly crystallised if its cations' strongest Bragg peak is over half a perfect crystal's. Glassy ones have 0.15 to 0.4 of it, and some lie between.", "The hybrid's gaps of these glasses can miss those of real films by about 2 eV either way. Silica's is 9.9 eV against a measured 8.9 (Afanas'ev and Stesmans, 2000)."], "this_stack": {"electron_barrier_ev": 0.897, "hole_barrier_ev": 3.901, "r2scan_gap_at_one_k_point_ev": 1.058}, "mean_of_all_stacks": {"electron_barrier_ev": 0.824, "hole_barrier_ev": 3.975, "percent_with_a_gap": 80.0}, "partly_crystallised": false, "strongest_bragg_peak_of_the_cations": 0.387, "mean_atom_of_the_channel_faces": {"bonds_to_insulator_anions": 2.062, "bonds_to_insulator_cations": 0.0, "bonds_along_the_face": 0.0, "share_with_under_four_bonds": 0.0}, "largest_force_left_ev_angstrom": 0.494, "quench_ps": 13.8, "structure_from_learned_potential": {"lattice_angstrom": [[11.106, 0.0, 0.0], [0.0, 11.106, 0.0], [0.0, 0.0, 31.81]], "sites_fractional": [["Si", 0.016, 0.0216, 0.4344], ["Ge", 0.3066, 0.2944, 0.4324], ["Si", 0.0666, 0.5091, 0.4478], ["Ge", 0.2422, 0.7451, 0.4262], ["Si", 0.4536, 0.9464, 0.4468], ["Ge", 0.7262, 0.2674, 0.435], ["Si", 0.5035, 0.5012, 0.4261], ["Ge", 0.7082, 0.6995, 0.4362], ["Si", 0.1377, 0.3812, 0.3929], ["Ge", 0.3913, 0.1141, 0.3982], ["Si", 0.1147, 0.8829, 0.3895], ["Ge", 0.3793, 0.626, 0.386], ["Si", 0.6182, 0.3775, 0.384], ["Ge", 0.8725, 0.1359, 0.396], ["Si", 0.6094, 0.8676, 0.3985], ["Ge", 0.8907, 0.6056, 0.4019], ["Si", 0.0048, 0.2533, 0.3513], ["Ge", 0.2509, 0.006, 0.3501], ["Si", 0.9951, 0.7448, 0.3514], ["Ge", 0.2475, 0.5022, 0.3462], ["Si", 0.4994, 0.2409, 0.3481], ["Ge", 0.7433, 0.9998, 0.3536], ["Si", 0.5052, 0.7542, 0.3477], ["Ge", 0.7566, 0.5041, 0.3493], ["Si", 0.1223, 0.125, 0.3055], ["Ge", 0.3778, 0.375, 0.3055], ["Si", 0.1223, 0.625, 0.3055], ["Ge", 0.3778, 0.875, 0.3055], ["Si", 0.6223, 0.125, 0.3055], ["Ge", 0.8778, 0.375, 0.3055], ["Si", 0.6223, 0.625, 0.3055], ["Ge", 0.8778, 0.875, 0.3055], ["Si", 0.0027, 0.0, 0.2619], ["Ge", 0.2472, 0.25, 0.2619], ["Si", 0.0027, 0.5, 0.2619], ["Ge", 0.2472, 0.75, 0.2619], ["Si", 0.5027, 0.0, 0.2619], ["Ge", 0.7472, 0.25, 0.2619], ["Si", 0.5027, 0.5, 0.2619], ["Ge", 0.7472, 0.75, 0.2619], ["Si", 0.1223, 0.375, 0.2182], ["Ge", 0.3778, 0.125, 0.2182], ["Si", 0.1223, 0.875, 0.2182], ["Ge", 0.3778, 0.625, 0.2182], ["Si", 0.6223, 0.375, 0.2182], ["Ge", 0.8778, 0.125, 0.2182], ["Si", 0.6223, 0.875, 0.2182], ["Ge", 0.8778, 0.625, 0.2182], ["Si", 0.0027, 0.25, 0.1746], ["Ge", 0.2472, 0.0, 0.1746], ["Si", 0.0027, 0.75, 0.1746], ["Ge", 0.2472, 0.5, 0.1746], ["Si", 0.5027, 0.25, 0.1746], ["Ge", 0.7472, 0.0, 0.1746], ["Si", 0.5027, 0.75, 0.1746], ["Ge", 0.7472, 0.5, 0.1746], ["Si", 0.1223, 0.125, 0.1309], ["Ge", 0.3778, 0.375, 0.1309], ["Si", 0.1223, 0.625, 0.1309], ["Ge", 0.3778, 0.875, 0.1309], ["Si", 0.6223, 0.125, 0.1309], ["Ge", 0.8778, 0.375, 0.1309], ["Si", 0.6223, 0.625, 0.1309], ["Ge", 0.8778, 0.875, 0.1309], ["Si", 0.9993, 0.0059, 0.0859], ["Ge", 0.2459, 0.2501, 0.0852], ["Si", 0.9996, 0.5028, 0.088], ["Ge", 0.2474, 0.7517, 0.0868], ["Si", 0.4997, 0.008, 0.0894], ["Ge", 0.7418, 0.2538, 0.0861], ["Si", 0.5075, 0.4992, 0.0882], ["Ge", 0.744, 0.7502, 0.0868], ["Si", 0.115, 0.3781, 0.0435], ["Ge", 0.3924, 0.1367, 0.0429], ["Si", 0.1159, 0.8764, 0.0437], ["Ge", 0.3934, 0.6315, 0.0459], ["Si", 0.5978, 0.3598, 0.0433], ["Ge", 0.8843, 0.1441, 0.0412], ["Si", 0.6166, 0.885, 0.0473], ["Ge", 0.8754, 0.6267, 0.0434], ["Si", 0.9781, 0.291, 0.9938], ["Ge", 0.264, 0.992, 0.0053], ["Si", 0.0281, 0.7217, 0.0022], ["Ge", 0.2489, 0.5149, 0.0062], ["Si", 0.4828, 0.2065, 0.9761], ["Ge", 0.7627, 0.9918, 0.0053], ["Si", 0.475, 0.7918, 0.0034], ["Ge", 0.7416, 0.4827, 0.0062], ["Ta", 0.833, 0.3364, 0.5247], ["O", 0.2896, 0.7781, 0.7045], ["O", 0.8309, 0.4652, 0.9011], ["O", 0.0446, 0.4215, 0.4883], ["O", 0.2519, 0.2683, 0.4831], ["O", 0.3986, 0.0912, 0.7326], ["O", 0.8174, 0.5216, 0.7383], ["O", 0.5203, 0.7588, 0.7198], ["O", 0.1208, 0.123, 0.8813], ["O", 0.2509, 0.1688, 0.6191], ["O", 0.6609, 0.5343, 0.9577], ["O", 0.946, 0.9267, 0.4661], ["Ta", 0.5993, 0.8096, 0.8214], ["O", 0.4619, 0.5941, 0.9042], ["O", 0.4346, 0.6222, 0.6453], ["Ta", 0.8305, 0.5974, 0.8667], ["O", 0.5331, 0.8813, 0.6358], ["Ta", 0.587, 0.9893, 0.9159], ["O", 0.6169, 0.0273, 0.706], ["Ta", 0.0238, 0.9899, 0.8637], ["O", 0.1519, 0.6286, 0.4547], ["O", 0.6973, 0.1988, 0.6459], ["O", 0.3884, 0.5385, 0.7284], ["O", 0.9909, 0.0708, 0.6257], ["O", 0.704, 0.2494, 0.5426], ["Ta", 0.9607, 0.4646, 0.7737], ["O", 0.4937, 0.9971, 0.4923], ["Ta", 0.4107, 0.4594, 0.6707], ["O", 0.9253, 0.2161, 0.4949], ["O", 0.4925, 0.0618, 0.9573], ["O", 0.5934, 0.5913, 0.4519], ["O", 0.1141, 0.118, 0.5475], ["Ta", 0.3771, 0.6898, 0.75], ["Ta", 0.623, 0.0372, 0.6404], ["O", 0.7571, 0.8039, 0.7997], ["O", 0.4516, 0.1953, 0.5448], ["Ta", 0.5438, 0.7355, 0.6631], ["O", 0.0724, 0.8436, 0.6405], ["O", 0.961, 0.2925, 0.5683], ["O", 0.8429, 0.5213, 0.8162], ["Ta", 0.8822, 0.8285, 0.7576], ["O", 0.5877, 0.1024, 0.8766], ["O", 0.3458, 0.8486, 0.4539], ["O", 0.9933, 0.7252, 0.9531], ["Ta", 0.8672, 0.1506, 0.7736], ["O", 0.9813, 0.7086, 0.7822], ["O", 0.8773, 0.8849, 0.9926], ["Ta", 0.0687, 0.2006, 0.6003], ["O", 0.713, 0.1403, 0.7916], ["O", 0.2898, 0.5239, 0.9533], ["O", 0.481, 0.2011, 0.8018], ["Ta", 0.8939, 0.8554, 0.9324], ["O", 0.8652, 0.9241, 0.8753], ["Ta", 0.1118, 0.6883, 0.8258], ["O", 0.9096, 0.9368, 0.5625], ["O", 0.5558, 0.7799, 0.9596], ["Ta", 0.5648, 0.1041, 0.756], ["O", 0.8292, 0.4995, 0.5501], ["O", 0.0475, 0.5418, 0.6019], ["O", 0.8505, 0.3678, 0.9791], ["Ta", 0.3361, 0.1466, 0.6825], ["O", 0.2012, 0.0343, 0.6863], ["O", 0.3548, 0.1746, 0.8836], ["O", 0.9785, 0.6776, 0.8669], ["O", 0.8099, 0.7619, 0.7123], ["Ta", 0.9193, 0.9091, 0.6189], ["O", 0.7771, 0.9495, 0.645], ["Ta", 0.8222, 0.5953, 0.6863], ["O", 0.8669, 0.996, 0.7467], ["O", 0.4147, 0.4076, 0.4507], ["O", 0.5574, 0.9493, 0.7943], ["O", 0.8406, 0.2366, 0.7193], ["Ta", 0.7398, 0.3212, 0.9212], ["O", 0.9597, 0.728, 0.5274], ["Ta", 0.3056, 0.4997, 0.8951], ["O", 0.0453, 0.4466, 0.7207], ["O", 0.6287, 0.1809, 0.468], ["O", 0.1329, 0.6246, 0.0072], ["O", 0.4637, 0.1198, 0.647], ["O", 0.9818, 0.6264, 0.6747], ["O", 0.07, 0.2514, 0.9578], ["O", 0.7763, 0.3833, 0.4707], ["O", 0.2426, 0.7083, 0.7844], ["Ta", 0.6004, 0.1083, 0.5222], ["O", 0.2308, 0.0639, 0.9576], ["Ta", 0.1572, 0.8735, 0.6901], ["O", 0.0476, 0.8664, 0.7307], ["O", 0.4077, 0.3853, 0.6135], ["Ta", 0.4806, 0.2537, 0.8563], ["O", 0.6183, 0.0504, 0.5817], ["O", 0.1989, 0.3245, 0.5583], ["O", 0.088, 0.5201, 0.8067], ["Ta", 0.8504, 0.8724, 0.5093], ["O", 0.3574, 0.866, 0.9892], ["O", 0.6599, 0.6474, 0.859], ["O", 0.7353, 0.9787, 0.9453], ["O", 0.2354, 0.5165, 0.6632], ["O", 0.1033, 0.1136, 0.4591], ["Ta", 0.7161, 0.3097, 0.6878], ["Ta", 0.2151, 0.2025, 0.9222], ["O", 0.2231, 0.622, 0.8672], ["O", 0.8697, 0.7367, 0.6075], ["Ta", 0.0787, 0.4793, 0.6622], ["Ta", 0.0966, 0.236, 0.5048], ["O", 0.5724, 0.4252, 0.6786], ["O", 0.6034, 0.254, 0.7294], ["O", 0.3324, 0.3108, 0.6914], ["O", 0.7461, 0.7555, 0.4875], ["O", 0.1079, 0.865, 0.8368], ["O", 0.4851, 0.7069, 0.7979], ["O", 0.9655, 0.0784, 0.8158], ["O", 0.3656, 0.2721, 0.9579], ["O", 0.8301, 0.1999, 0.9081], ["O", 0.615, 0.2545, 0.96], ["O", 0.5611, 0.848, 0.8806], ["Ta", 0.9307, 0.6201, 0.5708], ["Ta", 0.6058, 0.6578, 0.9204], ["O", 0.0723, 0.3165, 0.645], ["O", 0.2022, 0.3667, 0.8993], ["O", 0.6861, 0.6554, 0.6538], ["O", 0.4017, 0.4053, 0.8562], ["O", 0.8141, 0.4384, 0.6607], ["O", 0.9435, 0.3059, 0.7885], ["Ta", 0.3401, 0.2664, 0.5807], ["O", 0.7328, 0.9926, 0.5114], ["O", 0.0398, 0.9359, 0.9225], ["O", 0.779, 0.724, 0.9174], ["O", 0.6263, 0.333, 0.877]]}, "structure_after_r2scan": {"lattice_angstrom": [[11.106, 0.0, 0.0], [0.0, 11.106, 0.0], [0.0, 0.0, 31.81]], "sites_fractional": [["Si", 0.0177, 0.9999, 0.4322], ["Ge", 0.2997, 0.2993, 0.4315], ["Si", 0.0519, 0.5264, 0.4471], ["Ge", 0.2458, 0.7479, 0.4269], ["Si", 0.4572, 0.9495, 0.4468], ["Ge", 0.7306, 0.2634, 0.4302], ["Si", 0.5022, 0.4972, 0.4262], ["Ge", 0.7032, 0.698, 0.4367], ["Si", 0.1319, 0.3889, 0.3947], ["Ge", 0.3871, 0.1172, 0.3997], ["Si", 0.1203, 0.8752, 0.3865], ["Ge", 0.3791, 0.6253, 0.3871], ["Si", 0.6166, 0.3761, 0.383], ["Ge", 0.8791, 0.1302, 0.396], ["Si", 0.6076, 0.865, 0.3988], ["Ge", 0.8849, 0.6132, 0.4015], ["Si", 0.0062, 0.2543, 0.3513], ["Ge", 0.2527, 0.0069, 0.3494], ["Si", 0.9936, 0.7432, 0.3499], ["Ge", 0.2466, 0.5021, 0.3463], ["Si", 0.497, 0.2394, 0.3478], ["Ge", 0.7437, 0.9975, 0.3533], ["Si", 0.5036, 0.7528, 0.3475], ["Ge", 0.7561, 0.504, 0.3488], ["Si", 0.1223, 0.125, 0.3055], ["Ge", 0.3778, 0.375, 0.3055], ["Si", 0.1223, 0.625, 0.3055], ["Ge", 0.3778, 0.875, 0.3055], ["Si", 0.6223, 0.125, 0.3055], ["Ge", 0.8778, 0.375, 0.3055], ["Si", 0.6223, 0.625, 0.3055], ["Ge", 0.8778, 0.875, 0.3055], ["Si", 0.0027, 0.0, 0.2619], ["Ge", 0.2472, 0.25, 0.2619], ["Si", 0.0027, 0.5, 0.2619], ["Ge", 0.2472, 0.75, 0.2619], ["Si", 0.5027, 0.0, 0.2619], ["Ge", 0.7472, 0.25, 0.2619], ["Si", 0.5027, 0.5, 0.2619], ["Ge", 0.7472, 0.75, 0.2619], ["Si", 0.1223, 0.375, 0.2182], ["Ge", 0.3778, 0.125, 0.2182], ["Si", 0.1223, 0.875, 0.2182], ["Ge", 0.3778, 0.625, 0.2182], ["Si", 0.6223, 0.375, 0.2182], ["Ge", 0.8778, 0.125, 0.2182], ["Si", 0.6223, 0.875, 0.2182], ["Ge", 0.8778, 0.625, 0.2182], ["Si", 0.0027, 0.25, 0.1746], ["Ge", 0.2472, 0.0, 0.1746], ["Si", 0.0027, 0.75, 0.1746], ["Ge", 0.2472, 0.5, 0.1746], ["Si", 0.5027, 0.25, 0.1746], ["Ge", 0.7472, 0.0, 0.1746], ["Si", 0.5027, 0.75, 0.1746], ["Ge", 0.7472, 0.5, 0.1746], ["Si", 0.1223, 0.125, 0.1309], ["Ge", 0.3778, 0.375, 0.1309], ["Si", 0.1223, 0.625, 0.1309], ["Ge", 0.3778, 0.875, 0.1309], ["Si", 0.6223, 0.125, 0.1309], ["Ge", 0.8778, 0.375, 0.1309], ["Si", 0.6223, 0.625, 0.1309], ["Ge", 0.8778, 0.875, 0.1309], ["Si", 0.9998, 0.0022, 0.0859], ["Ge", 0.2463, 0.2482, 0.0846], ["Si", 0.0008, 0.5001, 0.0876], ["Ge", 0.2475, 0.75, 0.0869], ["Si", 0.4984, 0.0067, 0.089], ["Ge", 0.7434, 0.2524, 0.0867], ["Si", 0.5111, 0.4965, 0.089], ["Ge", 0.746, 0.7473, 0.0863], ["Si", 0.1128, 0.3727, 0.0421], ["Ge", 0.3853, 0.1265, 0.0409], ["Si", 0.1122, 0.8696, 0.0431], ["Ge", 0.3903, 0.6223, 0.0467], ["Si", 0.5931, 0.351, 0.0443], ["Ge", 0.8806, 0.1354, 0.0409], ["Si", 0.6075, 0.8758, 0.0472], ["Ge", 0.875, 0.6197, 0.0418], ["Si", 0.9745, 0.2789, 0.9937], ["Ge", 0.2588, 0.9785, 0.0035], ["Si", 0.029, 0.714, 0.002], ["Ge", 0.2478, 0.5089, 0.006], ["Si", 0.4695, 0.1823, 0.9743], ["Ge", 0.7544, 0.9828, 0.0074], ["Si", 0.4678, 0.7781, 0.0032], ["Ge", 0.7406, 0.4683, 0.009], ["Ta", 0.866, 0.3436, 0.5148], ["O", 0.2947, 0.7871, 0.7065], ["O", 0.8065, 0.4494, 0.9005], ["O", 0.0112, 0.4568, 0.4897], ["O", 0.2375, 0.2714, 0.4822], ["O", 0.4141, 0.0781, 0.7298], ["O", 0.8542, 0.5466, 0.7416], ["O", 0.5185, 0.7713, 0.7228], ["O", 0.1022, 0.1138, 0.8775], ["O", 0.265, 0.1528, 0.623], ["O", 0.6545, 0.5155, 0.9599], ["O", 0.9402, 0.9034, 0.4614], ["Ta", 0.6067, 0.8043, 0.8203], ["O", 0.4734, 0.5692, 0.8993], ["O", 0.4508, 0.6276, 0.6477], ["Ta", 0.8277, 0.5641, 0.8603], ["O", 0.5412, 0.8957, 0.6386], ["Ta", 0.583, 0.9777, 0.9144], ["O", 0.631, 0.0242, 0.7064], ["Ta", 0.0143, 0.9703, 0.8675], ["O", 0.1474, 0.6383, 0.4547], ["O", 0.7213, 0.2034, 0.6535], ["O", 0.3881, 0.5432, 0.7287], ["O", 0.0018, 0.0644, 0.6212], ["O", 0.7473, 0.2376, 0.5342], ["Ta", 0.9708, 0.4277, 0.7694], ["O", 0.5076, 0.9993, 0.4917], ["Ta", 0.4209, 0.4658, 0.6712], ["O", 0.9522, 0.2201, 0.4819], ["O", 0.4775, 0.0393, 0.9539], ["O", 0.5938, 0.5855, 0.4524], ["O", 0.1441, 0.0852, 0.5492], ["Ta", 0.377, 0.6929, 0.7517], ["Ta", 0.64, 0.0463, 0.6406], ["O", 0.7544, 0.8207, 0.7915], ["O", 0.4815, 0.1974, 0.5459], ["Ta", 0.5509, 0.7499, 0.6669], ["O", 0.0715, 0.8497, 0.649], ["O", 0.0073, 0.2701, 0.555], ["O", 0.8496, 0.4654, 0.8147], ["Ta", 0.9025, 0.8644, 0.7626], ["O", 0.5808, 0.0898, 0.8747], ["O", 0.3476, 0.8535, 0.4551], ["O", 0.9922, 0.7251, 0.9525], ["Ta", 0.8839, 0.1463, 0.7732], ["O", 0.9829, 0.7458, 0.7924], ["O", 0.8578, 0.8652, 0.9953], ["Ta", 0.0977, 0.1861, 0.5982], ["O", 0.7264, 0.1297, 0.7898], ["O", 0.3024, 0.5094, 0.9537], ["O", 0.4847, 0.1932, 0.7996], ["Ta", 0.877, 0.8405, 0.935], ["O", 0.856, 0.8946, 0.8757], ["Ta", 0.1124, 0.6792, 0.8281], ["O", 0.9172, 0.9189, 0.5619], ["O", 0.5483, 0.7523, 0.9596], ["Ta", 0.5762, 0.0948, 0.757], ["O", 0.836, 0.4833, 0.5531], ["O", 0.0594, 0.533, 0.5998], ["O", 0.8451, 0.3526, 0.9787], ["Ta", 0.3499, 0.15, 0.6832], ["O", 0.2078, 0.0489, 0.6905], ["O", 0.3384, 0.1554, 0.878], ["O", 0.9791, 0.6335, 0.8656], ["O", 0.8649, 0.7836, 0.7134], ["Ta", 0.9284, 0.9029, 0.619], ["O", 0.7864, 0.9481, 0.6438], ["Ta", 0.8502, 0.6165, 0.6897], ["O", 0.8935, 0.0295, 0.7321], ["O", 0.4116, 0.4057, 0.4511], ["O", 0.5546, 0.9466, 0.7952], ["O", 0.8421, 0.293, 0.7348], ["Ta", 0.7261, 0.3031, 0.924], ["O", 0.9612, 0.7151, 0.5269], ["Ta", 0.3099, 0.4845, 0.8953], ["O", 0.0578, 0.422, 0.7165], ["O", 0.6357, 0.1804, 0.4652], ["O", 0.1413, 0.6254, 0.0006], ["O", 0.4783, 0.1403, 0.6432], ["O", 0.0123, 0.6215, 0.6749], ["O", 0.0624, 0.2384, 0.9563], ["O", 0.7843, 0.3802, 0.4654], ["O", 0.2427, 0.7064, 0.7866], ["Ta", 0.6234, 0.1108, 0.5193], ["O", 0.2232, 0.0509, 0.955], ["Ta", 0.1643, 0.889, 0.6961], ["O", 0.0774, 0.8908, 0.743], ["O", 0.4339, 0.3863, 0.6167], ["Ta", 0.4698, 0.2369, 0.8549], ["O", 0.6415, 0.0619, 0.5831], ["O", 0.2394, 0.2995, 0.5649], ["O", 0.0803, 0.5249, 0.797], ["Ta", 0.8543, 0.8583, 0.5082], ["O", 0.352, 0.8521, 0.9872], ["O", 0.6741, 0.6443, 0.8528], ["O", 0.7279, 0.9687, 0.9458], ["O", 0.2468, 0.5036, 0.6598], ["O", 0.1157, 0.0663, 0.4625], ["Ta", 0.7201, 0.3256, 0.6926], ["Ta", 0.2047, 0.1887, 0.9197], ["O", 0.2246, 0.6044, 0.8671], ["O", 0.8828, 0.7228, 0.6102], ["Ta", 0.0882, 0.4696, 0.6592], ["Ta", 0.1073, 0.1916, 0.5045], ["O", 0.5833, 0.4362, 0.6843], ["O", 0.6107, 0.2483, 0.7295], ["O", 0.3493, 0.312, 0.6946], ["O", 0.7412, 0.7473, 0.4898], ["O", 0.1168, 0.8444, 0.8519], ["O", 0.4885, 0.7027, 0.7984], ["O", 0.9463, 0.0138, 0.8096], ["O", 0.3614, 0.2533, 0.9516], ["O", 0.8167, 0.1864, 0.9067], ["O", 0.6073, 0.2253, 0.9623], ["O", 0.5649, 0.8366, 0.8795], ["Ta", 0.9372, 0.6077, 0.5703], ["Ta", 0.6108, 0.6369, 0.9214], ["O", 0.0704, 0.3084, 0.6391], ["O", 0.1997, 0.3554, 0.8997], ["O", 0.6993, 0.6798, 0.6655], ["O", 0.391, 0.387, 0.8532], ["O", 0.8225, 0.4568, 0.666], ["O", 0.999, 0.2689, 0.7908], ["Ta", 0.3794, 0.2493, 0.5882], ["O", 0.7458, 0.9881, 0.5106], ["O", 0.0113, 0.9465, 0.9271], ["O", 0.776, 0.7012, 0.919], ["O", 0.6055, 0.3176, 0.8821]]}, "definitions": "The barrier for holes is the channel's valence edge less the insulator's, and that for electrons is the insulator's conduction edge less the channel's. By our own rule, the glass's valence edge passes over one filled level for every 20 anions, which in oxides usually puts it 0.2 to 0.7 eV under the highest, and with nitrogen can put it further. Its conduction edge passes over up to as many empty levels that are spread over fewer than ten atoms.", "run_times": ["r²SCAN and HSE06 on the channel's crystal in our DFT code (8 atoms): 40 s on 16 vCPUs (AMD EPYC).", "melt, quench and vibrations of the glass with PET-MAD, 6 runs (98 atoms): 900 to 1,981 s each on 4 vCPUs (AMD EPYC, Intel Xeon).", "r²SCAN relaxation of the glass in our DFT code, 6 runs (98 atoms): 135 to 507 s each on 16 vCPUs (AMD EPYC, Intel Xeon).", "levels of the glass in our DFT code, once with HSE06 and twice with dielectric-dependent PBE0, 6 runs (98 atoms): 205 to 414 s each on 16 vCPUs (AMD EPYC).", "melt and quench of the insulator on the channel with PET-MAD, 10 runs (216 atoms): 1,024 to 3,684 s each on 16 vCPUs (AMD EPYC).", "r²SCAN relaxation of the stack in our DFT code, 10 runs (216 atoms): 202 to 468 s each on 16 vCPUs (AMD EPYC, Intel Xeon)."]}